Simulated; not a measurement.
{"formula": "Ba2NiMoO6", "space_group": "Fm-3m", "property": "infrared spectrum", "method": {"name": "PBEsol+U (U = 4.38 eV on Mo and 6.2 eV on Ni), from the harmonic vibrations at Γ and the Born charges", "program": "dft", "known_error": "In our tests of r²SCAN on 200 measured infrared and Raman lines of 41 crystals, half of the frequencies were within 1.6% and nine in ten within 7%, soft ones worst, but no intensity was compared with a measurement; none of those tests was in PBEsol+U."}, "notes": ["By symmetry, the optical modes are A1g + Eg + 2T2g, seen in Raman spectra alone; 4T1u, seen in infrared spectra alone; and T1g + T2u, seen in neither.", "The magnetic order has less symmetry than the atoms, and the modes are averaged over its domains, so any splitting that it causes is left out.", "The lines are at their harmonic, transverse frequencies. Stability away from Γ wasn't calculated. Intensities are areas, averaged over directions and for a mole of the formula as it's written. A relative one has the largest as 100, and is null where symmetry forbids the line. Only the main shares of the kinetic energy are given. A line with no motion named may still stretch bonds.", "The remaining notes are on the crystal's structure and ground state.", "In our tests on oxides of divalent Mn or Ni, the gap in r²SCAN with a U was mostly too narrow, by up to 1.8 eV.", "r²SCAN+U can choose the wrong magnetic order, or give one to a crystal that really has none."], "caution": "Some of these results are doubtful; see the notes after them.", "values": {"infrared_active_lines": 4, "strongest_line_cm-1": 566, "its_intensity_km_per_mol": 4510, "total_intensity_km_per_mol": 11366, "highest_polar_longitudinal_frequency_cm-1": 705, "lines": [{"frequency_cm-1": 118, "symmetry": "T2g", "relative_intensity": null, "raman_active": true, "kinetic_energy": "Ba 100%"}, {"frequency_cm-1": 127, "symmetry": "T1g", "relative_intensity": null, "raman_active": false, "kinetic_energy": "O 100%"}, {"frequency_cm-1": 138, "symmetry": "T1u", "relative_intensity": 18, "raman_active": false, "kinetic_energy": "Ba 48%, O 21%, Mo 16%"}, {"frequency_cm-1": 231, "symmetry": "T1u", "relative_intensity": 49, "raman_active": false, "kinetic_energy": "Ni 73%, O 22%"}, {"frequency_cm-1": 267, "symmetry": "T2u", "relative_intensity": null, "raman_active": false, "kinetic_energy": "O 100%"}, {"frequency_cm-1": 344, "symmetry": "T1u", "relative_intensity": 85, "raman_active": false, "kinetic_energy": "Mo 53%, O 46%"}, {"frequency_cm-1": 418, "symmetry": "T2g", "relative_intensity": null, "raman_active": true, "kinetic_energy": "O 100%"}, {"frequency_cm-1": 541, "symmetry": "Eg", "relative_intensity": null, "raman_active": true, "kinetic_energy": "O 100%", "motion": "stretches Mo–O"}, {"frequency_cm-1": 566, "symmetry": "T1u", "relative_intensity": 100, "raman_active": false, "kinetic_energy": "O 93%", "motion": "stretches Mo–O"}, {"frequency_cm-1": 783, "symmetry": "A1g", "relative_intensity": null, "raman_active": true, "kinetic_energy": "O 100%", "motion": "stretches Mo–O"}]}, "structure": {"cell": {"a": 8.068}, "sites": [["Ba", "8c", 0.25, 0.25, 0.25], ["Ni", "4a", 0, 0, 0], ["Mo", "4b", 0.5, 0.5, 0.5], ["O", "24e", 0.2613, 0, 0]], "relaxed_in": "r²SCAN+U (U = 2.4 eV on Ni and 2.7 eV on Mo)", "starting_structure": "a measured one from the Crystallography Open Database"}, "ground_state": {"method": "r²SCAN+U", "program": "dft", "energy_above_hull_meV_per_atom": 0, "magnetic_order": "antiferromagnetic"}, "notes_on_the_results": {"notes": ["Perturbation theory here doesn't take r²SCAN+U with spin, so the crystal was relaxed again in PBEsol+U, with a U of 4.38 eV on Mo and 6.2 eV on Ni. These results are for that crystal, and the structure that is given is the one from which it began. The new cell is 1.7% smaller, and its gap on the k-mesh is 2.49 eV.", "The second strongest line, at 344 cm⁻¹, is 85% as strong as the strongest, so a small error could make them change places.", "The Born charges, as means over directions and each element's atoms, are 2.88 for Ba, 2.85 for Ni, 7.20 for Mo and −2.63 for O. A flat surface's strongest phonon polariton, at which the permittivity is −1, lies at 680 cm⁻¹."]}, "run_times": {"this_property": ["PBEsol+U single point, 2 runs (20 atoms, spin-polarised): 19 s (32 k-points) and 54 s (196 k-points) on 4 vCPUs (Intel Xeon).", "PBEsol+U relaxation (20 atoms, 32 k-points, spin-polarised, 6 steps): 69 s on 4 vCPUs (Intel Xeon).", "PBEsol+U single point with band energies, 3 runs (20 atoms, 196 k-points, spin-polarised): from 11 s (bands at 22 k-points) to 14 s (bands at 47 k-points) on 16 vCPUs (AMD EPYC), summing to 36 s.", "PBEsol+U DFPT Γ-point phonons, permittivity and Born charges with their ground state (20 atoms, 64 k-points, 128-point k-mesh for the field's response in a reduced basis, spin-polarised): 10 min on 16 vCPUs (AMD EPYC).", "Together these used 3.1 vCPU-hours."]}}